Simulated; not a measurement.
{"formula": "FeCoRh4Ga2", "space_group": "P4/mmm", "property": "magnetic ground state among collinear orders", "method": {"name": "r²SCAN", "program": "dft", "known_error": "On metals of V to Ni other than oxides and halides in our tests, it told rightly whether a magnet has a net moment or is an antiferromagnet in 82 of 96, made strong magnets' net moments 14% too large on average, and gave moments to 13 of 22 that have no magnetic order. Its competing phases and elements may have used any of our builds. Put on one zero, their energies agreed within 0.13 meV per atom in nine of ten, but about one magnetic run in fifty ended in another state."}, "notes": ["The moments are spins alone, and a site's is that within a sphere whose radius is about 0.4 of its atom's shortest bond.", "A label such as Ga1 counts that element's sites, in the structure's order.", "Moments that are too large can reverse the polarisation's sign, as they do in iron.", "In our tests r²SCAN made most magnetic metals' net moments too large, a few by over half. A weak moment can be several times too large, and even a large one may not be real."], "caution": "Some of these results are doubtful; see the notes after them.", "structure": {"cell": {"a": 4.216, "c": 5.958}, "sites": [["Fe", "1a", 0, 0, 0], ["Co", "1d", 0.5, 0.5, 0.5], ["Rh", "4i", 0, 0.5, 0.2486], ["Ga", "1b", 0, 0, 0.5], ["Ga", "1c", 0.5, 0.5, 0]], "relaxed_in": "r²SCAN", "starting_structure": "a calculated one from the Open Quantum Materials Database"}, "values": {"magnetic_order": "ferromagnetic", "kind_of_order_is_decided_in_this_method": true, "net_moment_μB_per_formula_unit": 7.08, "magnetisation_T": 0.78, "site_moments_μB": {"Fe": 3.39, "Co": 2.04, "Rh": 0.5, "Ga1": -0.03}, "spin_polarisation_at_fermi_level_percent": -13, "list_of_orders": [{"order": "parallel spins", "energy_meV_per_magnetic_atom": 0}, {"order": "spins opposed in half of the Co–Fe pairs at 4.21 Å, none of the Fe–Fe pairs at 4.22 Å and none of the Co–Co pairs at 4.22 Å", "energy_meV_per_magnetic_atom": 146}, {"order": "spins opposed in 1/4 of the Co–Fe pairs at 4.21 Å, 1/4 of the Fe–Fe pairs at 4.22 Å and 1/4 of the Co–Co pairs at 4.22 Å", "energy_meV_per_magnetic_atom": 147}, {"order": "Co opposed to Fe (spins opposed in all of the Co–Fe pairs at 4.21 Å, none of the Fe–Fe pairs at 4.22 Å and none of the Co–Co pairs at 4.22 Å)", "energy_meV_per_magnetic_atom": 177}]}, "ground_state": {"method": "r²SCAN", "program": "dft", "energy_above_hull_meV_per_atom": 0}, "notes_on_the_results": {"notes": ["By their coarse meshes of k-points, the list's energies can be several meV off.", "The polarisation is averaged over about 0.1 eV, and is negative since it favours the minority spin.", "This is the lowest state found from 11 collinear starts. The list's distances and energies, per Fe or Co atom, are from rougher runs with fewer k-points, on the structure relaxed from parallel spins. With the two compared states relaxed and with the full k-points, the best other state lies 146 meV per Fe or Co atom higher. The list leaves out further states, from +173 up.", "It isn't a half-metal: the minority spin has a gap of 0.21 eV, but the Fermi level lies 0.29 eV below it."]}}